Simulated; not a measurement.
{"formula": "ZnSe", "space_group": "F-43m", "property": "pair of antisites", "of": {"defect": "Se and Zn on each other's sites", "charge": 0}, "method": {"name": "r²SCAN supercell, relaxed in a fixed cell", "program": "dft", "known_error": "It wasn't checked against measurement; in seven tests a larger cell changed it by up to 0.34 eV, and may change it by more where the two atoms aren't neighbours or leave their sites."}, "notes": ["Two nearby atoms of unlike elements, from among Se and Zn, were exchanged in a supercell of 64 atoms that repeats every 11.3 Å, and all atoms were relaxed in the fixed cell.", "Only the neutral defect was calculated, though in a crystal with a gap a charged one may cost less.", "The remaining notes are on the crystal's structure and ground state.", "The gap in r²SCAN is typically 20 to 30% too narrow, by our tests."], "values": {"energy_to_exchange_two_nearby_atoms_eV": 6.62}, "structure": {"cell": {"a": 5.666}, "sites": [["Zn", "4a", 0, 0, 0], ["Se", "4c", 0.25, 0.25, 0.25]], "relaxed_in": "r²SCAN", "starting_structure": "a measured one from the Crystallography Open Database"}, "ground_state": {"method": "r²SCAN", "program": "dft", "energy_above_hull_meV_per_atom": 0, "magnetic_order": "none"}, "notes_on_the_results": {"notes": ["The pair is Se–Zn (2.45 Å), whose exchange takes 6.62 eV.", "The mean distance to the atoms that were nearest to each site goes from 2.45 to 2.48 Å with Zn on Se's site and from 2.45 to 2.65 Å with Se on Zn's site.", "It has a moment of 2.00 μB. The crystal's gap in r²SCAN is 1.86 eV, and the swap leaves 2.0 electrons in it, about 0.5 eV above the valence band (from 0.1 to 0.7 eV in this cell), and 2.0 electrons in it, about 1.1 eV above the valence band, and 2.0 empty states in it, about 1.6 eV above the valence band.", "A learned potential (PET-OMat) gave DFT its first guess. It also pushed the atoms around this pair to look for other minima, and the lowest that it reached in that way went back in DFT. The relaxation kept any symmetry that the pair has, which may be all that stops its atoms from going back."]}, "run_times": {"this_property": ["The learned potential PET-OMat, relaxations of a supercell with an antisite pair (64 atoms, 1 defect position): 43 s on 16 vCPUs (AMD EPYC).", "r²SCAN relaxation in a fixed cell, 4 runs (64 atoms, 4 k-points): from 46 s (3 steps) to 6.6 min (spin-polarised, 4 steps) on 16 vCPUs, summing to 16 min.", "r²SCAN single point, 5 runs (64 atoms, spin-polarised): from 52 s (4 k-points) to 8.3 min (3×3×3 k-mesh) on 16 vCPUs, summing to 14 min.", "r²SCAN single point, 2 runs (2 atoms): 1 s (128 k-points) and 3 s (864 k-points) on 4 vCPUs (Intel Xeon).", "Together these used 8.1 vCPU-hours.", "Its runs, timed or not, include those on the perfect crystal."]}}